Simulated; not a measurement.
{"formula": "In3SbSe2", "space_group": "I4/mmm", "property": "electric field gradients and quadrupole couplings", "method": {"name": "r²SCAN+rVV10", "program": "dft", "known_error": "In our tests on 74 crystals, 83 quadrupole couplings of various elements lay typically 10% from the measured ones, and within 25% four times in five, though small ones can be far off."}, "notes": ["The gradients are for atoms at rest. Vzz is the tensor's principal value of largest size. A coupling is the size of eQVzz/h, for the isotope's tabulated quadrupole moment Q (Stone, IAEA, INDC(NDS)-0833, 2021). A site's number counts its element's sites in the structure's order.", "Spin–orbit coupling is left out, which can move the gradients at and beside In and Sb. In our tests it moved some heavy elements' by next to nothing, and Bi's in Bi₂Se₃ by over half."], "caution": "Some of these results are doubtful; see the notes after them.", "structure": {"cell": {"a": 4.192, "c": 17.539}, "sites": [["In", "2a", 0, 0, 0], ["In", "4e", 0, 0, 0.3307], ["Sb", "2b", 0, 0, 0.5], ["Se", "4e", 0, 0, 0.1721]], "relaxed_in": "r²SCAN+rVV10", "starting_structure": "a calculated one from the Alexandria database"}, "values": {"sites": {"In1": {"Vzz_1e21_V_per_m2": 16.4, "asymmetry": 0.0, "isotope": "115In", "quadrupole_coupling_size_MHz": 305, "highest_NQR_line_MHz": 50.9}, "In2": {"Vzz_1e21_V_per_m2": -8.76, "asymmetry": 0.0, "isotope": "115In", "quadrupole_coupling_size_MHz": 164, "highest_NQR_line_MHz": 27.3}, "Sb": {"Vzz_1e21_V_per_m2": 11.1, "asymmetry": 0.0, "Vzz_axis": "along c (towards a neighbouring In)", "isotope": "121Sb", "quadrupole_coupling_size_MHz": 146, "highest_NQR_line_MHz": 43.9}, "Se": {"Vzz_1e21_V_per_m2": 1.91, "asymmetry": 0.0}}}, "ground_state": {"method": "r²SCAN+rVV10", "program": "dft", "energy_above_hull_meV_per_atom": 64, "magnetic_order": "none"}, "notes_on_the_results": {"notes": ["At Sb, a coarser mesh of k-points changes the gradient by 7%.", "By Löwdin's projections, Sb's p orbital along the axis of Vzz holds 1.10 electrons, and the two across it 1.17 each on average. These counts move charge from anions to cations, so they compare only between sites with like neighbours, and to about 0.03 electron. In our tests an imbalance of under 0.2 electron followed the gradient poorly.", "At In1, In2 and Se, a coarser mesh of k-points may change the gradient by up to a quarter, or by 0.04 × 10²¹ V/m² where it is small."]}, "run_times": {"this_property": ["r²SCAN+rVV10 single point with electric field gradients (6 atoms, 2,700 k-points): 11 s on 16 vCPUs (AMD EPYC).", "r²SCAN+rVV10 single point with electric field gradients (6 atoms, 1,125 k-points): 18 s on 4 vCPUs (AMD EPYC).", "r²SCAN+rVV10 single point (6 atoms, 576 k-points): 20 s on 4 vCPUs (AMD EPYC).", "Together these used 5.5 vCPU-minutes."]}}